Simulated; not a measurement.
{"formula": "Mg3Ni2Sn", "space_group": "Fd-3m", "property": "electric field gradients and quadrupole couplings", "method": {"name": "r²SCAN", "program": "our DFT code", "known_error": "In our tests on 74 crystals, 83 quadrupole couplings of various elements lay typically 10% from the measured ones, and within 25% four times in five, though small ones can be far off."}, "notes": ["The gradients are for atoms at rest. Vzz is the tensor's principal value of largest size. A coupling is the size of eQVzz/h, for the isotope's tabulated quadrupole moment Q (Stone, IAEA, INDC(NDS)-0833, 2021).", "Spin–orbit coupling is left out, which can move the gradients at and beside Sn. In our tests it moved some heavy elements' by next to nothing, and Bi's in Bi₂Se₃ by over half.", "The gradient at Ni is less sure than the known error says. In our repeats of gradients over 0.3 × 10²¹ V/m² that passed our other checks, our DFT code's and VASP's sizes differed by over a quarter at 17 of 48 sites of Ni and 12 of 44 of Ir, against 4% of all others."], "caution": "Some of these results are doubtful; see the notes after them.", "values": {"sites": {"Mg": {"Vzz_1e21_V_per_m2": -1.54, "asymmetry": 0.15, "Vzz_axis": "along ⟨110⟩ (towards a neighbouring Ni)", "isotope": "25Mg", "quadrupole_coupling_size_MHz": 7.41, "highest_NQR_line_MHz": 2.21}, "Ni": {"Vzz_1e21_V_per_m2": -2.11, "asymmetry": 0.0, "isotope": "61Ni", "quadrupole_coupling_size_MHz": 8.25, "highest_NQR_line_MHz": 4.13}, "Sn": {"Vzz_1e21_V_per_m2": -14.3, "asymmetry": 0.0}}}, "structure": {"origin_choice": 2, "cell": {"a": 11.759}, "sites": [["Mg", "48f", 0.4335, 0.125, 0.125], ["Ni", "32e", 0.2112, 0.2112, 0.2112], ["Sn", "16c", 0, 0, 0]], "relaxed_in": "r²SCAN", "starting_structure": "a guess, made by putting other elements into another crystal's structure, and relaxing or resizing it with learned potentials"}, "ground_state": {"method": "r²SCAN", "program": "our DFT code", "energy_above_hull_meV_per_atom": 0, "magnetic_order": "none"}, "notes_on_the_results": {"notes": ["At Ni and Sn, a coarser mesh of k-points may change the gradient by up to a quarter, or by 0.04 × 10²¹ V/m² where it is small."]}, "run_times": {"this_property": ["Our DFT code, r²SCAN single point with electric field gradients (24 atoms, 8×8×8 k-mesh): 27 s on 16 vCPUs (Intel Xeon).", "Our DFT code, r²SCAN single point with electric field gradients (24 atoms, 6×6×6 k-mesh): 63 s on 4 vCPUs (Intel Xeon).", "Together these used 11 vCPU-minutes."]}}